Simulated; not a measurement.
{"formula": "LaRhGa2Al4", "space_group": "P4/mmm", "property": "optical response and colour of a metal", "method": {"name": "r²SCAN", "program": "dft", "known_error": "In our tests on 21 metals, its reflectance near 633 nm missed the measured one by 4 percentage points in the median, but by 19 to 28 in copper, TiN and AuAl₂, and in an earlier test by 38 in VN."}, "notes": ["The spectrum is that of independent particles, without local fields or spin–orbit coupling. The free electrons' damping isn't calculated, but taken as 0.1 eV. The transitions between bands are smeared by 0.1 eV, and their lifetimes, which would smooth peaks and dips, are left out.", "A reflectance is a flat surface's at normal incidence, and the colour is that of its mirror reflection in daylight. They and ε are means over polarisations. The film is free-standing and has that mean ε, and the sunlight is AM1.5G. The sphere is far smaller than the wavelength, and a value for a range is a mean over photon energy.", "r²SCAN misplaces the f levels of La, so the transitions from or to them are unreliable.", "The lowest plasmon is taken as the first energy at which ε₁ rises through zero with an ε₂ under 2, or under 5 if that zero is sharp. The strongest peak of energy loss can lie far higher. Over 8 eV ε₁ often grazes zero, so the plasmon can be many eV wide, and another zero could have counted. Its energy hasn't been tested against measurement."], "values": {"unscreened_plasma_energy_of_free_electrons_eV": 4.68, "least_unscreened_plasma_energy_over_polarisations_eV": 4.06, "polarisation_of_plasmon_and_onset": "across c", "lowest_plasmon_eV": 14.75, "interband_onset_eV": null, "reflectance_percent": {"450 nm": 49, "550 nm": 51, "633 nm": 55, "650 nm": 55}, "permittivity_at_633_nm": {"ε1": -1.3, "ε2": 19}, "interband_ε2": {"0.5 eV": 52, "0.75 eV": 45, "1 eV": 36, "1.25 eV": 28, "1.5 eV": 21, "2 eV": 18, "3 eV": 15, "5 eV": 8.5}, "plasmonic_quality_−ε1/ε2_at_633_nm": 0.07, "colour_CIELAB": {"L*": 77, "a*": 2, "b*": 2, "C*": 3}, "sunlight_absorbed_by_an_opaque_piece_percent": 41, "daylight_through_a_10_nm_film_percent": 26, "width_of_hyperbolic_range_eV": 0.0, "absorption_of_a_small_sphere_in_water_um2_per_um3": {"400 to 700 nm": 15, "700 to 1350 nm": 5.7}, "mean_interband_ε2_from_800_to_2500_nm": 36}, "structure": {"cell": {"a": 4.25, "c": 8.261}, "sites": [["La", "1a", 0, 0, 0], ["Rh", "1b", 0, 0, 0.5], ["Ga", "2h", 0.5, 0.5, 0.1477], ["Al", "4i", 0, 0.5, 0.3352]], "relaxed_in": "r²SCAN", "starting_structure": "a guess, made by putting other elements into another crystal's structure, and relaxing or resizing it with learned potentials"}, "ground_state": {"method": "r²SCAN", "program": "dft", "energy_above_hull_meV_per_atom": 0, "magnetic_order": "none"}, "notes_on_the_results": {"notes": ["The free electrons' plasma energy is 4.68 eV (5.0 across c and 4.1 along c). The plasmon is given for light polarised across c, where the crystal conducts best. With the transitions between bands, the lowest plasmon lies at 14.75 eV, where that polarisation's ε₁ rises through zero and ε₂, with the free electrons' part, is 0.32.", "Up to 8 eV, the mean ε₂ of the transitions between bands has a local peak of 54 at 0.6 eV. For light polarised across c, the ε₂ of the transitions between bands is already over 1 at 0.3 eV, the lowest energy that is looked at, so no onset is given. A clear window, in which it stays under 1 just above the plasmon, is looked for only where the plasmon lies under 5 eV.", "At 633 nm, by axis, ε is −3.3 + 19i across c and 2.8 + 20i along c. Depending on the polarisation, it reflects 56% across c and 51% along c, a contrast of 5 points.", "The absorption of a small sphere of it in water has no strong, clear peak between 0.5 and 5 eV, but rises to 63 μm² per μm³ by 5 eV. The sphere's plasmon needs ε₁ near −3.5 and a small ε₂.", "From 1.58 eV to 3.31 eV, ε₁ is negative for one polarisation and positive for another. But to count as hyperbolic it has to be larger in size than ε₂ in both, and no such range is 0.05 eV wide. Within that stretch it comes nearest at 1.75 eV, where ε is −3.8 + 20i across c and 3.3 + 18i along c."]}, "run_times": {"this_property": ["r²SCAN single point with independent-particle optics (8 atoms, 384 k-points, 61 empty bands): 6.1 min on 4 vCPUs (AMD EPYC)."]}}